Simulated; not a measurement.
{"formula": "ZrTa5C6", "space_group": "C2/m", "property": "optical response and colour of a metal", "method": {"name": "r²SCAN", "program": "dft", "known_error": "In our tests on 21 metals, its reflectance near 633 nm missed the measured one by 4 percentage points in the median, but by 19 to 28 in copper, TiN and AuAl₂, and in an earlier test by 38 in VN."}, "notes": ["The spectrum is that of independent particles, without local fields or spin–orbit coupling. The free electrons' damping isn't calculated, but taken as 0.1 eV. The transitions between bands are smeared by 0.1 eV, and their lifetimes, which would smooth peaks and dips, are left out.", "A reflectance is a flat surface's at normal incidence, and the colour is that of its mirror reflection in daylight. They and ε are means over polarisations. The film is free-standing and has that mean ε, and the sunlight is AM1.5G. The sphere is far smaller than the wavelength, and a value for a range is a mean over photon energy. The dip is the lowest clear local minimum from 390 to 750 nm, and its place is only rough.", "The lowest plasmon is taken as the first energy at which ε₁ rises through zero with an ε₂ under 2, or under 5 if that zero is sharp. The strongest peak of energy loss can lie far higher. Over 8 eV ε₁ often grazes zero, so the plasmon can be many eV wide, and another zero could have counted. Its energy hasn't been tested against measurement."], "values": {"unscreened_plasma_energy_of_free_electrons_eV": 6.86, "least_unscreened_plasma_energy_over_polarisations_eV": 6.56, "polarisation_of_plasmon_and_onset": "none, as they are those of the mean ε", "lowest_plasmon_eV": 23.37, "interband_onset_eV": null, "reflectance_percent": {"450 nm": 27, "550 nm": 47, "633 nm": 65, "650 nm": 66}, "permittivity_at_633_nm": {"ε1": -7.6, "ε2": 7.8}, "dip_in_reflectance": {"wavelength_nm": 420, "reflectance_percent": 26}, "interband_ε2": {"0.5 eV": 43, "0.75 eV": 15, "1 eV": 11, "1.25 eV": 12, "1.5 eV": 9.9, "2 eV": 6.8, "3 eV": 5.6, "5 eV": 16}, "plasmonic_quality_−ε1/ε2_at_633_nm": 0.98, "colour_CIELAB": {"L*": 75, "a*": 9, "b*": 26, "C*": 28}, "sunlight_absorbed_by_an_opaque_piece_percent": 34, "daylight_through_a_10_nm_film_percent": 52, "width_of_hyperbolic_range_eV": 0.0, "absorption_of_a_small_sphere_in_water_um2_per_um3": {"400 to 700 nm": 27, "700 to 1350 nm": 4.7}, "mean_interband_ε2_from_800_to_2500_nm": 15}, "structure": {"cell": {"a": 5.508, "b": 9.543, "c": 5.509, "beta": 109.46}, "sites": [["Zr", "2a", 0, 0, 0], ["Ta", "2d", 0, 0.5, 0.5], ["Ta", "4g", 0, 0.3332, 0], ["Ta", "4h", 0, 0.1657, 0.5], ["C", "4i", 0.2552, 0, 0.7479], ["C", "8j", 0.2454, 0.3304, 0.7447]], "relaxed_in": "r²SCAN", "starting_structure": "a calculated one from the Alexandria database"}, "ground_state": {"method": "r²SCAN", "program": "dft", "energy_above_hull_meV_per_atom": 1, "magnetic_order": "none"}, "notes_on_the_results": {"notes": ["The free electrons' plasma energy is 6.86 eV (7.0 at 51° from a, 7.0 along b and 6.6 at 32° from c). The mean ε₁ first rises through zero at 2.48 eV, but with an ε₂ of 5.6 that is too damped to count as a plasmon. The lowest zero that is sharp, or has little loss, is the plasmon at 23.37 eV.", "Up to 8 eV, the mean ε₂ of the transitions between bands has a local peak of 17 at 4.8 eV. It is already over 1 at 0.3 eV, the lowest energy that is looked at, so no onset is given. A clear window, in which it stays under 1 just above the plasmon, is looked for only where the plasmon lies under 5 eV.", "Between 0.5 and 5 eV, a small sphere of it in water absorbs with its most prominent peak at 2.28 eV, where its cross-section for each volume is 40 μm² per μm³ and ε is −2.4 + 5.8i. The sphere's plasmon needs ε₁ near −3.5 and a small ε₂.", "From 6.93 eV to 7.20 eV, ε₁ is negative for one polarisation and positive for another, and that is the widest of several such stretches. But to count as hyperbolic it has to be larger in size than ε₂ in both, and no such range is 0.05 eV wide. Within that stretch it comes nearest at 7.01 eV, where ε is −0.22 + 9.1i along b and 0.20 + 8.8i at 36° from a."]}, "run_times": {"this_property": ["r²SCAN single point with independent-particle optics (12 atoms, 8×8×8 k-mesh, 75 empty bands): 12 min on 16 vCPUs (AMD EPYC)."]}}